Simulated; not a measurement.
{"formula": "ScTiO3", "space_group": "R-3", "property": "electronic permittivity and Born charges", "method": {"name": "HSE06 perturbation theory, with the ions held, on the structure from r²SCAN+U (U = 1.4 eV on Ti), in its magnetic order", "program": "dft", "known_error": "In our tests of HSE06 on 15 magnetic insulators, beside four in which it gave no value or didn't finish, the electronic permittivity was typically 6% from the measured one, and no crystal's mean error was much over 10%, except in two compounds of Eu, whose values were 20 and 51% too high."}, "notes": ["The indices and the reflectance, at normal incidence, hold well below the gap and above the vibrations, and the polarisability is by Clausius and Mossotti's relation. A single permittivity is a mean over directions, and the single index and the reflectance follow from the mean electronic permittivity. The principal indices are listed lowest first, and the birefringence is their spread.", "Tensors have x along a and y in the plane of a and b, and a Born tensor is that of the atom at its site's listed position, with a row for each direction of the field.", "The remaining notes are on the crystal's structure and ground state.", "r²SCAN+U can choose the wrong magnetic order, or give one to a crystal that really has none.", "A U can give moments to a compound with one d electron that really has none, as it does the metal SrVO₃, and VO₂, whose ions really pair."], "caution": "Some of these results are doubtful; see the notes after them.", "values": {"electronic_permittivity": 4.97, "refractive_index": 2.23, "principal_refractive_indices": [2.181, 2.253, 2.253], "birefringence": 0.072, "reflectance_below_the_gap": 0.145, "electronic_polarisability_Å3_per_formula_unit": 7.62, "electronic_permittivity_tensor": [[5.07, 0, 0], [0, 5.07, 0], [0, 0, 4.76]], "born_charges_e": [{"site": "Sc", "mean": 4.09, "tensor": [[4.02, -0.21, 0], [0.21, 4.02, 0], [0, 0, 4.23]]}, {"site": "Ti", "mean": 3.91, "tensor": [[4.46, -0.03, 0], [0.03, 4.46, 0], [0, 0, 2.82]]}, {"site": "O", "mean": -2.67, "tensor": [[-2.67, -0.08, -0.54], [-0.24, -2.98, -0.86], [-0.87, -0.41, -2.35]]}]}, "structure": {"cell": {"a": 5.281, "c": 13.923}, "sites": [["Sc", "6c", 0, 0, 0.1443], ["Ti", "6c", 0, 0, 0.3501], ["O", "18f", 0.005, 0.3061, 0.2522]], "relaxed_in": "r²SCAN+U (U = 1.4 eV on Ti)", "starting_structure": "a calculated one from the Alexandria database"}, "ground_state": {"method": "r²SCAN+U", "program": "dft", "energy_above_hull_meV_per_atom": 33, "magnetic_order": "antiferromagnetic"}, "notes_on_the_results": {"notes": ["Where the gap without exact exchange is narrow or closed, as it is here, HSE06's electronic permittivity can be far off.", "The structure's stability wasn't tested in HSE06. In r²SCAN+U a vibration at Γ is imaginary, at 291i cm⁻¹."]}, "run_times": {"this_property": ["HSE06 single point (20 atoms, 32 k-points, spin-polarised): 84 s on 16 vCPUs (AMD EPYC).", "HSE06 DFPT permittivity and Born charges with their ground state (20 atoms, 32 k-points, spin-polarised): 24 min on 32 vCPUs (Intel Xeon).", "Together these used 13 vCPU-hours."]}}